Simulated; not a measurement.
{"material": "amorphous Zr₅₈Cu₄₂", "family": "amorphous metals", "design": {"base": "Zr", "second": "Cu", "second_percent": 42, "third": null, "third_percent": 0, "fourth": null, "fourth_percent": 0}, "nominal_atomic_percent": {"Cu": 42.0, "Zr": 58.0}, "method": "The learned potential PET-MAD-S 1.6 cooled 6 melts of about 100 atoms (starting temperature 1800 to 1900 K) at 14 to 15 K/ps, with its pressure corrected to DFT's, to 45% of their starting temperature, and then to 300 K in a few ps. r²SCAN then relaxed each glass's atoms and volume at 0 K. So fast a quench leaves more disorder than a real glass has, and the composition may really crystallise or unmix. VASP then calculated the cells in r²SCAN at one k-point, without spin. A cell counts as relaxed if no force is over 0.15 eV/Å. For the moduli, our DFT code relaxed the atoms of each cell further, to a tolerance of 0.01 eV/Å, in r²SCAN at one k-point, at VASP's volume and with spin treated as in VASP. In the cells that gave moduli, atoms moved by up to 1.19 Å, so some of the moduli are of a slightly different structure from the other values'. Our DFT code then relaxed the atoms again under each of six strains, at ±1%. A cell gives no moduli if an atom then moves by over 0.15 Å. The cells that stay elastic may be stiffer than the others. One k-point is coarse for a metal, so a finer mesh could move the moduli either way. The moduli are Voigt's averages, an upper bound. Neighbours are counted within the mean of their solid-angle shells, and their means are over the atoms. The mean bond length averages each kind of bond's median. In the list of neighbours alone, the pairs of Zr with any metal are instead counted up to the first minimum in each pair's radial distribution function, pooled over our metallic glasses: 3.82 Å for Cu–Zr and 4.18 Å for Zr–Zr. Those minima are broad, and cutoffs that were 0.1 Å shorter would lower the count around Zr by 2%. The longest of those pairs needn't touch. The solid-angle shells leave out a large atom's furthest neighbours, so the mean coordination number is under this list's average of 13.2, and the mean bond length is shorter than it would be over this list's pairs. Counts up to those minima weren't in the check against measurements. The formation energy is from the elements' crystals and molecules, whose runs had their own cutoff and k-meshes, with no correction.", "check_against_measurements": {"summary": "Against measurements on amorphous metals, this method's mean error, and its root-mean-square error in a change, were: density 3% high and 9% (31 cases); Young's modulus 9% low and 17% (58 cases, and 2 with no value). Over amorphous materials of all sorts, they were 1% high and 2% for 50 bond lengths, and 1% high and 13% for 53 coordination numbers. No formation energy or thermal conductivity was compared. Magnetisations were compared almost only for alloys rich in Fe, Co and Ni. The spins start parallel, so a dilute alloy can keep a moment here and really be no ferromagnet, as Co₄₅Y₅₅ did, with 0.12 T. Moduli for which DFT relaxed the atoms under strain, as here, weren't compared with measurements. In those that were, a learned potential proposed how the atoms shift, which relaxes them less fully, and so gives stiffer values. So this record's method is probably further below measured moduli, on average, than that comparison shows.", "properties": {"density": {"bar": "missed, with an error in a change of 9%, against a bar of 5.5% and 80% for predicting no change", "least_change_taken_as_resolved": "10%"}, "Young's modulus": {"bar": "unchecked", "least_change_taken_as_resolved": "22%"}}}, "density_g_per_cm3": {"mean": 7.211, "standard_error": 0.006, "cells": 6}, "youngs_modulus_gpa": {"mean": 59.164, "standard_error": 3.409, "cells": 4}, "mean_coordination": {"mean": 12.19, "standard_error": 0.059, "cells": 6}, "mean_bond_length_angstrom": {"mean": 2.96, "standard_error": 0.004, "cells": 6}, "formation_energy_ev_per_atom": {"mean": -0.025, "standard_error": 0.003, "cells": 6}, "reuss_lower_bound_on_youngs_modulus_gpa": 52.995, "neighbours": {"Cu": {"Cu": {"number": 3.492, "median_distance_angstrom": 2.598}, "Zr": {"number": 7.567, "median_distance_angstrom": 2.845}}, "Zr": {"Cu": {"number": 5.48, "median_distance_angstrom": 2.845}, "Zr": {"number": 9.31, "median_distance_angstrom": 3.282}}}, "notes_on_the_results": {"remarks": ["Cell 5 gave no elastic constants. An atom moved by over 0.15 Å under a strain of 1%, which doesn't count as elastic.", "Cell 6 gave no elastic constants. An atom moved by over 0.15 Å under a strain of 1%, which doesn't count as elastic."]}, "run_times": ["tight r²SCAN relaxation in our DFT code, 6 runs (100 atoms): 53 to 195 s each on 16 vCPUs (AMD EPYC, Intel Xeon).", "r²SCAN relaxations in our DFT code at a strain of each sign, 27 runs (100 atoms): 70 to 215 s each on 16 vCPUs (AMD EPYC, Intel Xeon)."]}